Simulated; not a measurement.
{"material": "amorphous SiO₂/largely crystalline HfO₂ with an oxide layer of 75% Y and 25% Ga", "family": "dipole layers between amorphous silica and largely crystalline hafnia", "design": {"dopant": "Ga", "codopant": "Y", "share": 75}, "added_cations_1e14_per_cm2": {"Ga": 1.81, "Y": 5.44}, "method": "Learned potentials made this structure. NEP89 quenched the two films, and PET-MAD relaxed them, and then, with every mass set to 25 u, melted the middle of the stack at 5000 K, held it at 3200 K for 4.5 ps, cooled it to 1400 K in 9 ps and then to 100 K, and relaxed it. r²SCAN at 500 eV (PAW, Γ point, dipole correction) then relaxed it for up to 12 steps, towards 0.12 eV/Å. Atoms tagged 0 stayed where the potentials put them, and those tagged 2 moved as one body. The undoped stacks' and crystalline oxides' values were calculated beforehand in the DFT code, with the same PAW files. A threshold shift is the vacuum step of a blank, which is the same stack with a layer of HfO₂, less this stack's.", "check_against_measurements": "This method missed its check: for six elements, differences between mean shifts were 0.32 V off, where 0.25 was allowed and predicting no change gives 0.44. That supports a large change's direction, and not its size. The other quantities are unchecked. No measured shift was compared for Ga. Measured with Y alone, in other stacks: −0.14 V for 0.1 nm of its oxide, and −0.22 V for 0.7 nm (Zheng et al., IEEE Transactions on Electron Devices, 2022).", "limits": "There is no silicon channel, gate metal or fixed charge, and the layer was put at the interface by hand. The potentials have no explicit long-range electrostatics. PET-MAD's energies favour large dipoles more than r²SCAN's do, so it probably exaggerates differences between layers. The slab's free faces can set its gap. The melt's height is fixed by an assumed volume for each oxide, which the added thickness mostly repeats.", "note": "This is one small glass. Its step scatters from glass to glass by 0.6 to 1.2 V, depending on the layer, so only the mean of many is a prediction. A state's shares are as the DFT code divides it among the atoms, and another division would give other shares.", "zero_of_the_shifts": "The blank only adds HfO₂ to HfO₂, which should shift nothing, yet its vacuum step lies 0.26 ± 0.05 V from that of the stack with no layer, for an unknown cause. So the zero of these shifts is unsure by about that much, and those from the blank were mostly more negative than the measured ones. This layer's mean shift is negative from the blank and positive from the stack with no layer, so the calculation doesn't show which way it moves a threshold.", "threshold_shift_of_all_cells_V": {"mean": -0.229, "standard_error": 0.067, "cells": 128, "mean_from_the_stack_with_no_layer": 0.036}, "r2SCAN": {"vacuum_step_hafnia_less_silica_eV": -1.054, "slab_gap_eV": 4.189, "highest_filled_state_shares": {"Si": 0.0, "O": 0.95, "Hf": 0.04, "Y": 0.01, "Ga": 0.0}, "lowest_empty_state_shares": {"Si": 0.04, "O": 0.59, "Hf": 0.1, "Y": 0.11, "Ga": 0.17}, "threshold_shift_V": -0.339, "largest_force_left_eV_per_angstrom": 0.053, "dopants": {"Ga": {"effective_coordination_number": 4.34, "oxygen_bond_angstrom": 1.9, "share_of_its_oxygens_on_Si": 0.12, "share_of_its_oxygens_on_Hf": 0.62}, "Y": {"effective_coordination_number": 5.19, "oxygen_bond_angstrom": 2.258, "share_of_its_oxygens_on_Si": 0.27, "share_of_its_oxygens_on_Hf": 0.69}}, "Si_O_Si_bridges": 45, "oxygens_on_one_Si": 6, "O_O_bonds": 0}, "structure_from_the_learned_potentials": {"cell_angstrom": [10.5, 10.5, 29.0], "elements": "Si O O O O O O O O O Si Si O Si O O O O O Si O O Si Si Si O O Si O O O O O Si Si Si Si O O O Si O Si O O Si O Si O O O O O O O Si Si O O Si O Si Si O O Si O O O O O Si Hf Hf O Hf Hf O O O Hf O Hf O O O O O O O O O O O Hf Hf O O O O O O O O O O O Hf O O O Hf O Hf Hf O Hf O O Hf O Hf Hf O O Hf O O Hf O O Hf Hf O Hf O O O Hf O Hf O O Hf Y Y O Ga O Y O Ga O O O Y Y Y O O O O O O", "tags": "01001000000011111010000110011010001111010101011010101011001001100001111011121212221222222221112211222112122112121211121212221112211121211112122111111111111111111111", "positions_angstrom": [[1.001, 0.464, 6.278], [0.703, 9.268, 10.033], [0.733, 9.462, 5.652], [10.414, 1.648, 5.937], [2.698, 8.699, 11.716], [9.079, 9.995, 8.616], [3.467, 5.588, 7.491], [7.79, 6.24, 5.29], [2.524, 7.428, 5.665], [0.857, 7.606, 7.603], [3.625, 1.691, 6.742], [9.263, 5.832, 5.873], [9.806, 2.159, 12.631], [4.082, 9.562, 11.857], [6.471, 1.39, 12.459], [9.09, 4.049, 14.651], [6.989, 6.525, 11.705], [1.061, 4.887, 7.84], [0.862, 10.487, 12.374], [0.24, 6.236, 8.233], [2.949, 3.075, 7.229], [9.174, 3.035, 7.97], [0.988, 7.881, 6.001], [7.775, 5.166, 11.274], [2.464, 3.98, 11.329], [4.939, 6.402, 5.342], [7.831, 2.153, 5.912], [0.462, 1.508, 11.693], [0.087, 6.375, 9.817], [4.55, 7.909, 7.422], [5.263, 2.101, 10.174], [6.599, 3.22, 7.97], [0.977, 0.293, 7.884], [2.572, 4.368, 8.103], [9.721, 2.574, 14.222], [0.044, 10.453, 9.151], [0.159, 6.154, 11.411], [7.423, 8.944, 10.465], [10.41, 6.859, 5.28], [5.319, 8.484, 12.089], [3.802, 6.824, 6.457], [7.818, 2.343, 10.195], [9.294, 2.764, 6.346], [7.939, 4.845, 9.69], [5.089, 1.95, 6.074], [6.339, 7.844, 11.01], [2.736, 4.118, 9.706], [7.906, 3.385, 8.947], [1.741, 2.506, 11.618], [3.947, 0.714, 7.975], [3.93, 10.487, 13.156], [9.305, 6.053, 7.497], [10.448, 1.204, 10.192], [6.349, 5.993, 7.452], [1.37, 5.148, 11.776], [6.535, 2.363, 11.226], [7.565, 9.588, 8.946], [6.233, 4.165, 5.515], [0.346, 7.66, 12.065], [6.339, 5.727, 5.845], [6.504, 0.295, 8.72], [4.998, 0.731, 9.281], [1.131, 9.014, 11.563], [2.498, 0.951, 5.83], [7.126, 8.416, 7.927], [6.422, 2.822, 6.383], [9.533, 4.225, 5.621], [9.266, 5.424, 11.897], [5.564, 7.239, 9.725], [6.775, 3.967, 11.873], [4.385, 10.191, 10.373], [5.906, 7.376, 8.157], [0.721, 10.365, 18.119], [9.107, 2.091, 19.735], [5.92, 3.052, 14.933], [8.83, 6.97, 23.291], [5.608, 7.693, 19.555], [1.826, 8.225, 21.706], [4.811, 1.693, 18.409], [1.829, 0.25, 21.901], [3.578, 9.637, 22.19], [5.328, 8.225, 21.708], [6.421, 7.93, 16.058], [0.082, 5.821, 23.714], [3.578, 3.014, 23.662], [8.829, 5.498, 21.905], [0.079, 8.26, 23.663], [5.327, 2.974, 21.705], [7.075, 3.013, 23.661], [7.078, 8.263, 23.666], [3.58, 0.574, 23.715], [9.962, 8.648, 17.459], [3.688, 4.564, 15.307], [8.886, 0.271, 18.546], [3.579, 4.386, 22.19], [0.079, 9.635, 22.193], [0.633, 4.982, 17.651], [7.16, 4.393, 20.081], [0.079, 3.012, 23.659], [7.078, 0.573, 23.72], [1.829, 2.975, 21.705], [7.038, 9.388, 20.098], [10.265, 4.102, 20.106], [3.579, 5.823, 23.717], [4.868, 9.447, 18.809], [8.828, 8.225, 21.708], [5.331, 0.249, 21.901], [8.619, 10.384, 16.348], [5.24, 7.196, 17.588], [5.328, 5.5, 21.902], [7.001, 6.304, 14.846], [7.078, 9.636, 22.195], [4.792, 8.98, 15.731], [1.83, 6.97, 23.288], [5.509, 3.254, 19.525], [3.641, 7.199, 19.831], [6.367, 0.32, 18.582], [8.828, 0.249, 21.906], [3.974, 1.375, 15.411], [5.329, 1.721, 23.289], [7.546, 6.903, 19.436], [8.828, 1.721, 23.29], [5.328, 6.971, 23.291], [7.077, 5.824, 23.715], [2.461, 3.056, 17.151], [3.57, 8.659, 17.415], [2.313, 10.022, 16.672], [0.079, 0.573, 23.715], [1.83, 1.722, 23.288], [10.214, 6.839, 19.27], [0.068, 9.327, 20.046], [1.719, 7.689, 19.701], [7.077, 4.386, 22.19], [0.567, 1.589, 19.18], [0.08, 4.386, 22.189], [3.707, 4.077, 20.009], [7.032, 1.719, 19.85], [7.369, 8.975, 17.561], [8.797, 8.555, 19.284], [1.831, 5.5, 21.898], [8.798, 5.224, 19.025], [3.575, 8.264, 23.66], [8.828, 2.975, 21.706], [4.353, 2.982, 16.511], [7.607, 3.284, 16.369], [5.218, 4.672, 13.737], [0.007, 6.433, 15.392], [8.778, 5.843, 15.243], [8.753, 3.222, 18.222], [5.792, 0.622, 14.394], [5.822, 3.917, 17.61], [0.249, 6.84, 17.224], [2.334, 9.435, 19.063], [0.796, 2.589, 14.683], [6.939, 1.059, 16.763], [1.702, 3.531, 19.147], [1.501, 4.468, 15.735], [2.067, 0.641, 14.879], [8.398, 5.582, 17.07], [7.46, 9.418, 14.995], [8.664, 1.613, 14.998], [3.763, 4.166, 12.232], [2.041, 7.297, 17.608], [0.061, 0.417, 16.258]]}, "structure_after_r2SCAN": {"cell_angstrom": [10.5, 10.5, 29.0], "elements": "Si O O O O O O O O O Si Si O Si O O O O O Si O O Si Si Si O O Si O O O O O Si Si Si Si O O O Si O Si O O Si O Si O O O O O O O Si Si O O Si O Si Si O O Si O O O O O Si Hf Hf O Hf Hf O O O Hf O Hf O O O O O O O O O O O Hf Hf O O O O O O O O O O O Hf O O O Hf O Hf Hf O Hf O O Hf O Hf Hf O O Hf O O Hf O O Hf Hf O Hf O O O Hf O Hf O O Hf Y Y O Ga O Y O Ga O O O Y Y Y O O O O O O", "tags": "01001000000011111010000110011010001111010101011010101011001001100001111011121212221222222221112211222112122112121211121212221112211121211112122111111111111111111111", "positions_angstrom": [[1.001, 0.464, 6.278], [0.687, 9.195, 9.985], [0.733, 9.462, 5.652], [10.414, 1.648, 5.937], [2.73, 8.589, 11.592], [9.079, 9.995, 8.616], [3.467, 5.588, 7.491], [7.79, 6.24, 5.29], [2.524, 7.428, 5.665], [0.857, 7.606, 7.603], [3.625, 1.691, 6.742], [9.263, 5.832, 5.873], [9.868, 2.125, 12.408], [4.087, 9.484, 11.762], [6.57, 1.241, 12.332], [9.177, 3.91, 14.386], [6.988, 6.473, 11.665], [1.061, 4.887, 7.84], [0.959, 10.445, 12.27], [0.24, 6.236, 8.233], [2.949, 3.075, 7.229], [9.174, 3.035, 7.97], [0.988, 7.881, 6.001], [7.801, 5.128, 11.262], [2.512, 3.952, 11.291], [4.939, 6.402, 5.342], [7.831, 2.153, 5.912], [0.579, 1.46, 11.579], [0.093, 6.351, 9.817], [4.55, 7.909, 7.422], [5.262, 2.081, 10.166], [6.599, 3.22, 7.97], [0.977, 0.293, 7.884], [2.572, 4.368, 8.103], [9.858, 2.472, 13.997], [0.054, 10.405, 9.126], [0.184, 6.11, 11.408], [7.442, 8.917, 10.453], [10.41, 6.859, 5.28], [5.344, 8.453, 12.063], [3.802, 6.824, 6.457], [7.845, 2.304, 10.145], [9.294, 2.764, 6.346], [7.963, 4.838, 9.678], [5.089, 1.95, 6.074], [6.367, 7.812, 10.991], [2.766, 4.124, 9.683], [7.906, 3.385, 8.947], [1.868, 2.44, 11.535], [3.947, 0.714, 7.975], [3.911, 10.434, 13.023], [9.305, 6.053, 7.497], [10.532, 1.186, 10.101], [6.349, 5.993, 7.452], [1.366, 5.066, 11.758], [6.576, 2.295, 11.178], [7.565, 9.588, 8.946], [6.233, 4.165, 5.515], [0.386, 7.614, 12.052], [6.339, 5.727, 5.845], [6.504, 0.295, 8.72], [5.0, 0.72, 9.266], [1.166, 8.947, 11.499], [2.498, 0.951, 5.83], [7.126, 8.416, 7.927], [6.422, 2.822, 6.383], [9.533, 4.225, 5.621], [9.278, 5.414, 11.901], [5.564, 7.226, 9.717], [6.83, 3.895, 11.834], [4.399, 10.125, 10.298], [5.906, 7.376, 8.157], [0.94, 10.169, 17.789], [9.314, 1.903, 19.355], [6.012, 2.961, 14.688], [9.061, 6.745, 22.913], [5.828, 7.48, 19.189], [2.057, 7.999, 21.329], [4.998, 1.505, 18.097], [2.06, 0.025, 21.524], [3.81, 9.411, 21.813], [5.56, 7.999, 21.331], [6.657, 7.774, 15.732], [0.313, 5.595, 23.337], [3.81, 2.788, 23.284], [9.06, 5.273, 21.527], [0.31, 8.035, 23.286], [5.558, 2.749, 21.328], [7.306, 2.787, 23.283], [7.309, 8.038, 23.288], [3.811, 0.348, 23.337], [10.168, 8.46, 17.1], [3.831, 4.504, 15.142], [9.107, 0.085, 18.183], [3.81, 4.16, 21.812], [0.31, 9.41, 21.815], [0.755, 4.828, 17.344], [7.411, 4.166, 19.718], [0.311, 2.787, 23.282], [7.309, 0.348, 23.342], [2.06, 2.75, 21.328], [7.254, 9.188, 19.735], [10.482, 3.89, 19.745], [3.811, 5.598, 23.34], [5.072, 9.238, 18.472], [9.059, 8.0, 21.331], [5.562, 0.024, 21.523], [8.831, 10.227, 16.023], [5.445, 7.018, 17.214], [5.559, 5.274, 21.524], [7.16, 6.138, 14.527], [7.31, 9.41, 21.817], [5.04, 8.846, 15.398], [2.062, 6.745, 22.911], [5.733, 3.04, 19.197], [3.865, 6.967, 19.446], [6.552, 0.119, 18.237], [9.059, 0.023, 21.528], [4.162, 1.218, 15.236], [5.561, 1.495, 22.911], [7.759, 6.702, 19.074], [9.06, 1.496, 22.912], [5.56, 6.745, 22.913], [7.308, 5.598, 23.337], [2.576, 2.858, 16.815], [3.777, 8.457, 17.064], [2.511, 9.804, 16.338], [0.311, 0.348, 23.338], [2.061, 1.497, 22.911], [10.42, 6.664, 18.94], [0.292, 9.138, 19.678], [1.946, 7.45, 19.334], [7.309, 4.161, 21.812], [0.78, 1.392, 18.838], [0.311, 4.161, 21.812], [3.922, 3.865, 19.65], [7.25, 1.507, 19.487], [7.578, 8.81, 17.234], [9.012, 8.357, 18.944], [2.063, 5.275, 21.521], [9.039, 5.036, 18.661], [3.806, 8.039, 23.283], [9.059, 2.749, 21.329], [4.499, 2.86, 16.252], [7.735, 3.124, 16.058], [5.34, 4.671, 13.61], [0.181, 6.263, 15.04], [8.947, 5.693, 14.918], [8.973, 3.039, 17.84], [5.913, 0.409, 14.232], [6.002, 3.764, 17.322], [0.436, 6.691, 16.867], [2.556, 9.195, 18.713], [0.932, 2.499, 14.412], [7.086, 0.86, 16.414], [1.911, 3.32, 18.822], [1.668, 4.35, 15.446], [2.237, 0.563, 14.642], [8.56, 5.46, 16.733], [7.703, 9.23, 14.671], [8.848, 1.473, 14.766], [3.816, 4.185, 12.16], [2.249, 7.082, 17.221], [0.277, 0.248, 15.937]]}, "run_times": ["melt and quench of 2 cells with the learned potential PET-MAD, 64 runs (164 atoms): 2,831 to 5,038 s each on 4 vCPUs (AMD EPYC, Intel Xeon).", "r²SCAN relaxation, 128 runs (164 atoms): 103 to 878 s each on 16 vCPUs (AMD EPYC, Intel Xeon).", "HSE06 single point, 4 runs (164 atoms): 434 to 702 s each on 16 vCPUs (AMD EPYC, Intel Xeon)."]}